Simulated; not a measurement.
{"formula": "ZrH2Cl6", "space_group": "C2/c", "property": "Bader charges", "method": {"name": "r²SCAN+rVV10, with Bader's analysis of the density", "program": "our DFT code", "known_error": "In our tests on over 100 crystals, our DFT code's and VASP's mean charges of an element differed by 0.01 e in the median, and by about 0.3 e at most, in perchlorates, where our DFT code's match a calculation with all the electrons."}, "notes": ["Sites are numbered by element in the order of the structure's list, and are given only where an element's atoms differ by 0.05 e or more.", "A Bader charge is not an oxidation state: in a salt it's usually smaller, and in an alloy it also counts how the atoms share the space.", "Our own script averages the atoms' charges, and gives any maximum of the density on a bond between two like atoms of a non-metal or metalloid to those atoms.", "The remaining notes are on the crystal's structure and ground state.", "The gap of a halide in r²SCAN+rVV10 is typically 25 to 35% too narrow, by our tests."], "structure": {"cell": {"a": 12.425, "b": 11.044, "c": 6.143, "beta": 97.52}, "sites": [["Zr", "4e", 0, 0.113, 0.25], ["H", "8f", 0.1262, 0.4783, 0.463], ["Cl", "8f", 0.1125, 0.0711, 0.6087], ["Cl", "8f", 0.1227, 0.2471, 0.1234], ["Cl", "8f", 0.1299, 0.4108, 0.6367]], "relaxed_in": "r²SCAN+rVV10", "starting_structure": "a calculated one from the Alexandria database"}, "values": {"mean_charges_e": {"Zr": 2.42, "H": 0.36, "Cl": -0.52}, "charges_of_unlike_sites_e": {"Cl1": -0.65, "Cl2": -0.56, "Cl3": -0.36}, "mean_basin_volumes_Å3": {"Zr": 12.0, "H": 4.1, "Cl": 31.3}}, "ground_state": {"method": "r²SCAN+rVV10", "program": "our DFT code", "energy_above_hull_meV_per_atom": 8, "magnetic_order": "none"}, "run_times": {"this_property": ["Our DFT code, r²SCAN+rVV10 single point with Bader charges (18 atoms, 90 k-points): 13 s on 16 vCPUs (Intel Xeon)."]}}